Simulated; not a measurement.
{"formula": "Tl3SbS3", "space_group": "R3m", "property": "point defect", "of": {"defect": "Se on S's site"}, "method": {"name": "HSE06 supercell at one k-point, with the atoms held where r²SCAN+rVV10 left them after a search in PBEsol, and corrected for its size", "program": "VASP 6.6.1, with our DFT code for the band gap and the permittivities, and pydefect 0.10.1 for the correction"}, "notes": ["Charges from +2 to −2 were calculated, in a supercell of 56 atoms whose images lie 12.1 Å apart. There, at one mean-value k-point, away from Γ, VASP relaxed 16 defect structures with PBEsol, and then, with r²SCAN+rVV10, the best at each charge that the defect held. A relaxation stops, often at its first step in the second functional, once it is predicted to gain under 4 meV more in the first or 8 meV in the second, and that gain is counted. One that runs out of steps may have up to 50 meV left. The size correction (after Kumagai and Oba) uses a static permittivity of 18 to 24 by axis.", "An electron that might trap itself beside it wasn't sought. Only the nearest neighbours are listed, so longer bonds may be left out.", "The remaining notes are on the crystal's structure and ground state.", "The gap in r²SCAN+rVV10 is typically 20 to 30% too narrow, by our tests.", "With spin–orbit coupling a gap in r²SCAN+rVV10 is usually too narrow, so it needn't be nearer the real one than the gap without."], "caution": "Some of these results are doubtful; see the notes after them.", "structure": {"cell": {"a": 9.525, "c": 7.39}, "sites": [["Tl", "9b", 0.128, 0.872, 0], ["Sb", "3a", 0, 0, 0.5694], ["S", "9b", 0.13, 0.87, 0.411]], "relaxed_in": "r²SCAN+rVV10", "starting_structure": "a calculated one from the Materials Project"}, "values": {"host_band_gap_eV": 1.93, "stable_charges": null, "transition_levels": [{"charges": "+2/0", "above_valence_band_eV": null, "below_conduction_band_eV": null}]}, "ground_state": {"method": "r²SCAN+rVV10", "program": "our DFT code", "energy_above_hull_meV_per_atom": 0, "magnetic_order": "none"}, "notes_on_the_results": {"notes": ["VASP then ran HSE06 on two of the defect's structures and on the perfect cell, with the atoms held. Those are the states that were stable in r²SCAN or might become so, and the hybrid hasn't tested any other charge. The valence-band top is the perfect cell's highest level, moved by r²SCAN's step from its k-point to the true top, and the gap of 1.9 eV is HSE06's by our DFT code. These values leave out spin–orbit coupling, which narrows the ground state's gap by 0.32 eV.", "As the Fermi level rises through the gap, the defect's charge seems to go from +2 to 0. (+2/0) isn't settled: at a charge of +1, its electron might trap itself in so polar a crystal, and no distortion that would trap it was calculated. Whatever that state's energy, the charges +2 and 0 cross 0.10 eV above the valence-band top and 1.83 eV below the conduction-band bottom. The charge of 0 may not be stable at all, since the state at a charge of +1 may lie lower. No negative state was found to be stable in the gap.", "Counting from the valence-band top, the study from r²SCAN+rVV10's energies, in the same gap, has (+2/0) unsettled at 0.00 eV.", "At a charge of 0, it has 1 Sb at 2.59 Å and 3 Tl at 3.10 Å, where S had 1 Sb at 2.44 Å and 3 Tl at 3.03 Å. At a charge of +2, it has 1 S at 2.27 Å, where S had 1 Sb at 2.44 Å (of which 1 Sb is now 2.81 Å away), and lies 0.7 Å off the site, and one Sb atom has moved 0.9 Å away from the defect's site."], "on_the_method": {"known_error": "This sort of defect wasn't checked systematically, but donors' levels deeper than 0.1 eV were 0.3 eV from measured ones on average, and anion vacancies' 0.5 eV."}}, "run_times": {"this_property": ["Our DFT code, r²SCAN single point, 2 runs (7 atoms): 7 s (54 k-points) and 9 s (6×6×6 k-mesh) on 4 vCPUs (AMD EPYC).", "Our DFT code, r²SCAN single point with band energies, 3 runs (7 atoms, 54 k-points): from 7 s (bands at 12 k-points) to 13 s (bands at 62 k-points) on 4 vCPUs (AMD EPYC), summing to 32 s.", "Our DFT code, HSE06 single point with band energies (7 atoms, 54 k-points, bands at 2 k-points): 30 s on 16 vCPUs (AMD EPYC).", "Our DFT code, r²SCAN single point with band energies (7 atoms, 100 k-points, bands at 4 k-points): 7 s on 4 vCPUs (AMD EPYC).", "Our DFT code, r²SCAN DFPT Γ-point phonons, permittivity and Born charges with their ground state (7 atoms, 100 k-points, further k-points of its own for the field's response): 26 s on 16 vCPUs (AMD EPYC).", "pydefect, finite-size charge corrections, 19 runs: 2 to 4 s each on 4 vCPUs (AMD EPYC), summing to 48 s.", "Its runs, timed or not, include those on the perfect crystal, and the semilocal search for the defect's structures."]}}